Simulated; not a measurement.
{"material": "amorphous Si₀.₇Sr₀.₃O₁.₇ on InAs", "family": "amorphous insulators on silicon, germanium and other cubic channels", "design": {"channel": "InAs", "host": "Si", "guest": "Sr", "share": 0.3, "nitrogen": 0}, "what": "one periodic stack of amorphous Si₀.₇Sr₀.₃O₁.₇ and InAs(001), with two interfaces", "formula": "In48Sr18As40O114Si42", "method": "A stack is periodic, with two abrupt interfaces on InAs(001), and has no native oxide, interlayer, hydrogen or fixed charge. Both of the channel's faces end in In. The insulator has just enough extra anions to take the electrons of the faces' cut bonds. The insulator was melted and quenched between the faces by the learned potential PET-MAD, with every mass set to 25 u, under restraints that keep the channel whole, its back bonds free of anions, the anions apart and the film unpolarised. Then r²SCAN relaxed it for up to about eight steps at one k-point, with the channel's inner planes held, and lined up the two sides by the potentials at their atoms. The insulator's edges are medians over 6 cells of the glass alone, which PET-MAD quenched and r²SCAN relaxed. They are from PBE0 with 1/ε∞ of exact exchange, in one snapshot of PET-MAD's zero-point and 300 K vibrations. The channel's edges are HSE06's at r²SCAN's lattice, with the valence edge raised as spin–orbit coupling raises r²SCAN's. The code is our DFT code, but for the channel's lattice and spin–orbit shift and the glass's ε∞, which are VASP's.", "check_against_measurements": {"summary": "This method failed its check, against internal photoemission from one group on 12 channels and photoemission from seven groups on silicon. Between channels, a change in the insulator's conduction edge over the channel's valence edge was 0.68 eV off (root mean square), where 0.5 was allowed and predicting no change gives 0.70. A change of insulator was 0.69 eV off for electrons, against 0.64, and 0.87 for holes, against 0.92. Without silica, both were about twice as far off as predicting no change. Against internal photoemission, the conduction edges of insulators other than silica lay 0.5 eV too low on silicon, on average, and 0.5 eV too high on germanium. Barriers for holes were 0.7 eV too high on average, and Al₂O₃'s and HfO₂'s on silicon 0.9 to 2.3 eV too high. Nine of the alloy channels weren't compared, SiGe among them. The channel's gap, which the barrier for electrons subtracts, is unchecked, as are the density, the permittivity and the bonds.", "properties": {}}, "caveats": ["The potential feels no long-range field, and it sets where the ions near the interface end up, and so the interface's dipole. Melting eight pairs again in r²SCAN moved their mean barriers by up to 0.7 eV, and the standard errors leave that out.", "A stack has a gap if r²SCAN gives it over 0.3 eV at its one k-point. The others are averaged in, and the mean is unsound if they are the majority.", "By our own rule, a cell is partly crystallised if its cations' strongest Bragg peak is over half a perfect crystal's. Glassy ones have 0.15 to 0.4 of it, and some lie between.", "The hybrid's gaps of these glasses can miss those of real films by about 2 eV either way. Silica's is 9.9 eV against a measured 8.9 (Afanas'ev and Stesmans, 2000)."], "this_stack": {"electron_barrier_ev": 3.492, "hole_barrier_ev": 4.196, "r2scan_gap_at_one_k_point_ev": 1.351}, "mean_of_all_stacks": {"electron_barrier_ev": 4.005, "hole_barrier_ev": 3.683, "percent_with_a_gap": 100.0}, "partly_crystallised": false, "strongest_bragg_peak_of_the_cations": 0.165, "mean_atom_of_the_channel_faces": {"bonds_to_insulator_anions": 2.188, "bonds_to_insulator_cations": 0.125, "bonds_along_the_face": 0.0, "share_with_under_four_bonds": 0.0}, "largest_force_left_ev_angstrom": 0.109, "quench_ps": 13.8, "structure_from_learned_potential": {"lattice_angstrom": [[12.219, 0.0, 0.0], [0.0, 12.219, 0.0], [0.0, 0.0, 35.413]], "sites_fractional": [["In", 0.017, 0.0338, 0.4278], ["In", 0.2352, 0.2558, 0.4278], ["In", 0.9713, 0.5051, 0.4445], ["In", 0.2955, 0.7858, 0.4261], ["In", 0.4925, 0.0012, 0.422], ["In", 0.7693, 0.275, 0.428], ["In", 0.5276, 0.5294, 0.4348], ["In", 0.7369, 0.7446, 0.4297], ["As", 0.1128, 0.3917, 0.3911], ["As", 0.367, 0.1359, 0.3854], ["As", 0.1292, 0.8819, 0.3908], ["As", 0.3854, 0.6256, 0.3889], ["As", 0.6273, 0.386, 0.3883], ["As", 0.8784, 0.137, 0.3841], ["As", 0.627, 0.8757, 0.3846], ["As", 0.8782, 0.6267, 0.3908], ["In", 0.0098, 0.2603, 0.344], ["In", 0.2493, 0.0028, 0.3438], ["In", 0.0017, 0.7508, 0.3468], ["In", 0.2505, 0.4997, 0.3468], ["In", 0.5052, 0.2564, 0.3454], ["In", 0.7538, 0.003, 0.3443], ["In", 0.5026, 0.7501, 0.3435], ["In", 0.7555, 0.5043, 0.3453], ["As", 0.125, 0.125, 0.3019], ["As", 0.375, 0.375, 0.3019], ["As", 0.125, 0.625, 0.3019], ["As", 0.375, 0.875, 0.3019], ["As", 0.625, 0.125, 0.3019], ["As", 0.875, 0.375, 0.3019], ["As", 0.625, 0.625, 0.3019], ["As", 0.875, 0.875, 0.3019], ["In", 0.0, 0.0, 0.2588], ["In", 0.25, 0.25, 0.2588], ["In", 0.0, 0.5, 0.2588], ["In", 0.25, 0.75, 0.2588], ["In", 0.5, 0.0, 0.2588], ["In", 0.75, 0.25, 0.2588], ["In", 0.5, 0.5, 0.2588], ["In", 0.75, 0.75, 0.2588], ["As", 0.125, 0.375, 0.2156], ["As", 0.375, 0.125, 0.2156], ["As", 0.125, 0.875, 0.2156], ["As", 0.375, 0.625, 0.2156], ["As", 0.625, 0.375, 0.2156], ["As", 0.875, 0.125, 0.2156], ["As", 0.625, 0.875, 0.2156], ["As", 0.875, 0.625, 0.2156], ["In", 0.0, 0.25, 0.1725], ["In", 0.25, 0.0, 0.1725], ["In", 0.0, 0.75, 0.1725], ["In", 0.25, 0.5, 0.1725], ["In", 0.5, 0.25, 0.1725], ["In", 0.75, 0.0, 0.1725], ["In", 0.5, 0.75, 0.1725], ["In", 0.75, 0.5, 0.1725], ["As", 0.125, 0.125, 0.1294], ["As", 0.375, 0.375, 0.1294], ["As", 0.125, 0.625, 0.1294], ["As", 0.375, 0.875, 0.1294], ["As", 0.625, 0.125, 0.1294], ["As", 0.875, 0.375, 0.1294], ["As", 0.625, 0.625, 0.1294], ["As", 0.875, 0.875, 0.1294], ["In", 0.0098, 0.9933, 0.085], ["In", 0.2415, 0.2564, 0.0872], ["In", 0.9923, 0.5108, 0.0891], ["In", 0.246, 0.7582, 0.0837], ["In", 0.4954, 0.0039, 0.084], ["In", 0.7423, 0.2532, 0.0867], ["In", 0.504, 0.4957, 0.0889], ["In", 0.7399, 0.7624, 0.0861], ["As", 0.1195, 0.3926, 0.0471], ["As", 0.3526, 0.1255, 0.0433], ["As", 0.1157, 0.8665, 0.0357], ["As", 0.391, 0.6287, 0.0481], ["As", 0.6072, 0.3684, 0.042], ["As", 0.8804, 0.1337, 0.0474], ["As", 0.6245, 0.8846, 0.0381], ["As", 0.8731, 0.6389, 0.046], ["In", 0.9565, 0.3017, 0.0099], ["In", 0.22, 0.0183, 0.9946], ["In", 0.9622, 0.7471, 0.9881], ["In", 0.2534, 0.5172, 0.0065], ["In", 0.4584, 0.258, 0.9991], ["In", 0.7889, 0.9925, 0.0024], ["In", 0.5025, 0.7398, 0.9966], ["In", 0.7357, 0.5146, 0.0106], ["O", 0.1191, 0.5432, 0.8398], ["O", 0.3179, 0.3009, 0.816], ["Si", 0.641, 0.1308, 0.4866], ["Si", 0.8611, 0.7295, 0.8258], ["O", 0.3962, 0.8547, 0.7062], ["Sr", 0.3412, 0.8727, 0.518], ["O", 0.9558, 0.9739, 0.785], ["Si", 0.204, 0.7019, 0.9421], ["O", 0.1011, 0.1009, 0.9647], ["O", 0.7333, 0.1208, 0.6127], ["O", 0.4327, 0.7598, 0.6366], ["O", 0.9011, 0.555, 0.5004], ["Si", 0.8298, 0.9607, 0.488], ["Si", 0.5761, 0.4944, 0.9003], ["O", 0.8327, 0.7671, 0.7837], ["O", 0.9875, 0.4221, 0.8003], ["O", 0.7292, 0.2318, 0.4853], ["O", 0.2445, 0.483, 0.7811], ["Si", 0.8022, 0.7536, 0.74], ["Si", 0.3432, 0.552, 0.8889], ["O", 0.637, 0.6361, 0.977], ["Sr", 0.455, 0.2604, 0.897], ["Sr", 0.83, 0.0821, 0.7581], ["Sr", 0.4196, 0.2301, 0.6947], ["O", 0.8392, 0.6522, 0.9516], ["O", 0.7809, 0.8217, 0.6601], ["O", 0.9456, 0.0682, 0.6105], ["Sr", 0.5843, 0.0102, 0.9294], ["O", 0.8912, 0.8888, 0.9731], ["O", 0.6532, 0.6257, 0.4578], ["O", 0.7337, 0.5465, 0.5805], ["Sr", 0.6292, 0.0102, 0.5648], ["O", 0.687, 0.4001, 0.6312], ["Si", 0.3896, 0.8468, 0.6037], ["O", 0.4939, 0.9831, 0.8222], ["Si", 0.2269, 0.5702, 0.8155], ["O", 0.6714, 0.7709, 0.9185], ["Si", 0.9817, 0.1447, 0.8565], ["O", 0.232, 0.978, 0.6898], ["O", 0.2818, 0.2457, 0.4856], ["Si", 0.8656, 0.1739, 0.6121], ["O", 0.5283, 0.3658, 0.7904], ["O", 0.2138, 0.5775, 0.5291], ["Sr", 0.8415, 0.4712, 0.7533], ["O", 0.9429, 0.8235, 0.8427], ["O", 0.5822, 0.8581, 0.6736], ["O", 0.1198, 0.1432, 0.4594], ["O", 0.0227, 0.1721, 0.8983], ["O", 0.3474, 0.834, 0.8196], ["O", 0.9138, 0.7644, 0.7142], ["Sr", 0.5756, 0.5323, 0.7375], ["O", 0.9497, 0.4501, 0.8748], ["Si", 0.5369, 0.0991, 0.8085], ["O", 0.3348, 0.0092, 0.9511], ["Si", 0.1644, 0.6419, 0.4917], ["O", 0.253, 0.6323, 0.9063], ["O", 0.688, 0.5622, 0.9081], ["O", 0.5189, 0.4373, 0.4812], ["O", 0.7187, 0.0301, 0.6833], ["O", 0.5368, 0.5479, 0.6087], ["O", 0.2902, 0.2663, 0.5789], ["O", 0.9201, 0.2581, 0.7604], ["Si", 0.3536, 0.8934, 0.9306], ["O", 0.2148, 0.6868, 0.7953], ["O", 0.269, 0.6698, 0.9799], ["O", 0.2859, 0.8007, 0.5821], ["O", 0.6714, 0.1052, 0.8111], ["Sr", 0.9214, 0.2328, 0.5091], ["Si", 0.1585, 0.2774, 0.5663], ["O", 0.5739, 0.4432, 0.8575], ["Sr", 0.7159, 0.2642, 0.9451], ["O", 0.9808, 0.8919, 0.6588], ["O", 0.2068, 0.2613, 0.9278], ["O", 0.2381, 0.828, 0.9307], ["O", 0.0353, 0.2198, 0.8248], ["Si", 0.6311, 0.4672, 0.5936], ["Si", 0.2343, 0.8174, 0.7956], ["O", 0.2514, 0.0352, 0.5113], ["O", 0.0572, 0.7088, 0.5085], ["O", 0.3412, 0.3713, 0.9759], ["Si", 0.7196, 0.1849, 0.8471], ["O", 0.2119, 0.7609, 0.6817], ["O", 0.3568, 0.3113, 0.7518], ["O", 0.5945, 0.1182, 0.4445], ["O", 0.0208, 0.5764, 0.565], ["Si", 0.1485, 0.5239, 0.5641], ["Si", 0.2516, 0.2596, 0.6251], ["O", 0.5689, 0.3943, 0.9286], ["O", 0.4564, 0.8315, 0.9505], ["O", 0.202, 0.5427, 0.6043], ["O", 0.8223, 0.8547, 0.4625], ["Si", 0.2, 0.1447, 0.4977], ["O", 0.2352, 0.8595, 0.7525], ["Sr", 0.8885, 0.4878, 0.6148], ["Si", 0.6315, 0.406, 0.8182], ["Si", 0.6671, 0.8105, 0.8735], ["Sr", 0.6395, 0.7227, 0.6068], ["O", 0.3569, 0.9591, 0.6273], ["O", 0.5534, 0.1408, 0.5201], ["O", 0.306, 0.3456, 0.652], ["O", 0.8351, 0.4004, 0.9838], ["O", 0.6313, 0.2249, 0.6731], ["O", 0.5297, 0.1837, 0.9551], ["O", 0.7564, 0.8671, 0.5833], ["Si", 0.2615, 0.8543, 0.7074], ["O", 0.2541, 0.7308, 0.4797], ["O", 0.9394, 0.6755, 0.644], ["O", 0.485, 0.1523, 0.7691], ["Si", 0.4436, 0.8806, 0.8461], ["O", 0.7408, 0.6437, 0.7307], ["Si", 0.6418, 0.3668, 0.6733], ["Sr", 0.4487, 0.3113, 0.5238], ["O", 0.9181, 0.6103, 0.8233], ["O", 0.2761, 0.1421, 0.6459], ["O", 0.1366, 0.8798, 0.8171], ["Si", 0.7019, 0.8956, 0.6867], ["Sr", 0.1347, 0.7278, 0.6204], ["O", 0.9841, 0.8669, 0.5877], ["O", 0.4926, 0.8707, 0.5762], ["O", 0.165, 0.467, 0.9559], ["O", 0.8834, 0.9363, 0.5293], ["Si", 0.0115, 0.9227, 0.8208], ["O", 0.0723, 0.69, 0.9469], ["O", 0.7231, 0.406, 0.7054], ["Si", 0.0866, 0.2039, 0.9374], ["Sr", 0.9722, 0.498, 0.9368], ["O", 0.1383, 0.2998, 0.7678], ["Si", 0.87, 0.8482, 0.5627], ["O", 0.909, 0.0566, 0.4724], ["Si", 0.0163, 0.2953, 0.7874], ["Si", 0.9911, 0.5046, 0.8377], ["O", 0.1213, 0.2608, 0.6111], ["O", 0.4684, 0.5761, 0.9017], ["O", 0.6506, 0.1773, 0.8849], ["O", 0.7513, 0.7297, 0.8512], ["O", 0.4921, 0.6584, 0.6957], ["O", 0.4835, 0.1994, 0.8327], ["Si", 0.4735, 0.7785, 0.6809], ["O", 0.5178, 0.4018, 0.6828], ["O", 0.7028, 0.9349, 0.8767], ["O", 0.1191, 0.1938, 0.5337], ["Si", 0.9088, 0.7798, 0.6685], ["O", 0.3318, 0.5608, 0.8434], ["O", 0.0131, 0.0154, 0.8549], ["O", 0.8885, 0.267, 0.5827], ["Si", 0.7262, 0.143, 0.6586], ["O", 0.8886, 0.3629, 0.4581], ["O", 0.7098, 0.0161, 0.4988], ["O", 0.3972, 0.9233, 0.8869], ["O", 0.8478, 0.2009, 0.6586], ["O", 0.1264, 0.5587, 0.4596], ["Si", 0.4349, 0.2687, 0.7926], ["O", 0.4028, 0.8916, 0.4525], ["O", 0.5438, 0.7969, 0.855], ["O", 0.5999, 0.386, 0.5603], ["Si", 0.0098, 0.9575, 0.6201], ["Si", 0.2529, 0.3809, 0.9409], ["O", 0.7162, 0.3056, 0.8277], ["O", 0.1401, 0.9824, 0.6212], ["Si", 0.7134, 0.6587, 0.9389], ["Sr", 0.382, 0.5342, 0.6469], ["O", 0.6908, 0.4964, 0.794], ["O", 0.8739, 0.723, 0.5477], ["O", 0.006, 0.2948, 0.9548], ["Si", 0.2484, 0.0112, 0.646], ["O", 0.7329, 0.8705, 0.7304], ["Sr", 0.8759, 0.9602, 0.9104], ["O", 0.1232, 0.3965, 0.5521], ["O", 0.8478, 0.1497, 0.8538], ["Si", 0.959, 0.64, 0.5281], ["Si", 0.2547, 0.3517, 0.7789], ["O", 0.318, 0.4251, 0.9029], ["Sr", 0.7005, 0.4842, 0.5064], ["O", 0.7563, 0.0691, 0.9526]]}, "structure_after_r2scan": {"lattice_angstrom": [[12.219, 0.0, 0.0], [0.0, 12.219, 0.0], [0.0, 0.0, 35.413]], "sites_fractional": [["In", 0.0127, 0.0256, 0.4279], ["In", 0.2316, 0.2495, 0.4281], ["In", 0.9632, 0.4942, 0.4453], ["In", 0.2909, 0.775, 0.426], ["In", 0.4901, 0.9905, 0.4228], ["In", 0.7612, 0.2604, 0.4288], ["In", 0.5231, 0.5201, 0.4359], ["In", 0.731, 0.734, 0.4315], ["As", 0.109, 0.3859, 0.3916], ["As", 0.3674, 0.1308, 0.3869], ["As", 0.1268, 0.8761, 0.3913], ["As", 0.3832, 0.6173, 0.3888], ["As", 0.625, 0.3791, 0.3888], ["As", 0.8754, 0.1299, 0.3843], ["As", 0.6258, 0.8675, 0.3855], ["As", 0.876, 0.622, 0.3919], ["In", 0.0059, 0.2558, 0.3442], ["In", 0.2469, 0.9999, 0.3446], ["In", 0.9985, 0.7474, 0.3471], ["In", 0.2456, 0.4952, 0.3468], ["In", 0.5022, 0.2526, 0.3455], ["In", 0.749, 0.9978, 0.3447], ["In", 0.4991, 0.7459, 0.3439], ["In", 0.7524, 0.5008, 0.346], ["As", 0.125, 0.125, 0.3019], ["As", 0.375, 0.375, 0.3019], ["As", 0.125, 0.625, 0.3019], ["As", 0.375, 0.875, 0.3019], ["As", 0.625, 0.125, 0.3019], ["As", 0.875, 0.375, 0.3019], ["As", 0.625, 0.625, 0.3019], ["As", 0.875, 0.875, 0.3019], ["In", 0.0, 0.0, 0.2588], ["In", 0.25, 0.25, 0.2588], ["In", 0.0, 0.5, 0.2588], ["In", 0.25, 0.75, 0.2588], ["In", 0.5, 0.0, 0.2588], ["In", 0.75, 0.25, 0.2588], ["In", 0.5, 0.5, 0.2588], ["In", 0.75, 0.75, 0.2588], ["As", 0.125, 0.375, 0.2156], ["As", 0.375, 0.125, 0.2156], ["As", 0.125, 0.875, 0.2156], ["As", 0.375, 0.625, 0.2156], ["As", 0.625, 0.375, 0.2156], ["As", 0.875, 0.125, 0.2156], ["As", 0.625, 0.875, 0.2156], ["As", 0.875, 0.625, 0.2156], ["In", 0.0, 0.25, 0.1725], ["In", 0.25, 0.0, 0.1725], ["In", 0.0, 0.75, 0.1725], ["In", 0.25, 0.5, 0.1725], ["In", 0.5, 0.25, 0.1725], ["In", 0.75, 0.0, 0.1725], ["In", 0.5, 0.75, 0.1725], ["In", 0.75, 0.5, 0.1725], ["As", 0.125, 0.125, 0.1294], ["As", 0.375, 0.375, 0.1294], ["As", 0.125, 0.625, 0.1294], ["As", 0.375, 0.875, 0.1294], ["As", 0.625, 0.125, 0.1294], ["As", 0.875, 0.375, 0.1294], ["As", 0.625, 0.625, 0.1294], ["As", 0.875, 0.875, 0.1294], ["In", 0.0126, 0.9899, 0.0848], ["In", 0.2471, 0.2501, 0.0863], ["In", 0.9982, 0.5041, 0.0887], ["In", 0.2487, 0.7537, 0.0834], ["In", 0.4957, 0.0018, 0.0836], ["In", 0.7441, 0.251, 0.0865], ["In", 0.5053, 0.4938, 0.0882], ["In", 0.7431, 0.7585, 0.0859], ["As", 0.121, 0.383, 0.0453], ["As", 0.3505, 0.1157, 0.0404], ["As", 0.1148, 0.8576, 0.035], ["As", 0.3873, 0.6201, 0.0463], ["As", 0.6067, 0.3618, 0.041], ["As", 0.8819, 0.1294, 0.0475], ["As", 0.6241, 0.8788, 0.0382], ["As", 0.8744, 0.6298, 0.0462], ["In", 0.9569, 0.2944, 0.0083], ["In", 0.2135, 0.0067, 0.9913], ["In", 0.9621, 0.731, 0.9876], ["In", 0.2548, 0.5011, 0.0033], ["In", 0.4644, 0.2445, 0.9968], ["In", 0.7905, 0.9846, 0.004], ["In", 0.5048, 0.7315, 0.9976], ["In", 0.738, 0.5061, 0.0099], ["O", 0.1121, 0.5355, 0.8353], ["O", 0.3106, 0.2833, 0.8136], ["Si", 0.6398, 0.1174, 0.4887], ["Si", 0.8662, 0.7102, 0.8218], ["O", 0.4132, 0.8364, 0.7032], ["Sr", 0.333, 0.8596, 0.517], ["O", 0.9779, 0.9478, 0.7802], ["Si", 0.2032, 0.6862, 0.9385], ["O", 0.0871, 0.0704, 0.9568], ["O", 0.7353, 0.1037, 0.6108], ["O", 0.4221, 0.7315, 0.6341], ["O", 0.8962, 0.5431, 0.5018], ["Si", 0.8292, 0.9495, 0.491], ["Si", 0.5711, 0.4796, 0.9008], ["O", 0.8121, 0.7584, 0.7836], ["O", 0.9894, 0.3972, 0.7985], ["O", 0.7214, 0.2237, 0.4873], ["O", 0.2362, 0.466, 0.7784], ["Si", 0.7935, 0.7322, 0.7395], ["Si", 0.3351, 0.5291, 0.8866], ["O", 0.6368, 0.6276, 0.9769], ["Sr", 0.4606, 0.2432, 0.8974], ["Sr", 0.8363, 0.0527, 0.7616], ["Sr", 0.4159, 0.2085, 0.6946], ["O", 0.8377, 0.6358, 0.9509], ["O", 0.7902, 0.7986, 0.6576], ["O", 0.9487, 0.0487, 0.6141], ["Sr", 0.6006, 0.9912, 0.9287], ["O", 0.8892, 0.8742, 0.976], ["O", 0.6496, 0.613, 0.4593], ["O", 0.7375, 0.521, 0.5796], ["Sr", 0.6156, 0.9955, 0.5666], ["O", 0.6879, 0.3788, 0.6317], ["Si", 0.3859, 0.8211, 0.6013], ["O", 0.4895, 0.9684, 0.8198], ["Si", 0.2239, 0.5547, 0.8125], ["O", 0.6763, 0.7621, 0.9186], ["Si", 0.9806, 0.1207, 0.8511], ["O", 0.2522, 0.9665, 0.6901], ["O", 0.278, 0.2331, 0.486], ["Si", 0.8679, 0.1538, 0.6135], ["O", 0.5226, 0.3516, 0.7907], ["O", 0.2081, 0.562, 0.5292], ["Sr", 0.8343, 0.4455, 0.7547], ["O", 0.9668, 0.7891, 0.834], ["O", 0.5882, 0.8201, 0.6642], ["O", 0.1124, 0.1392, 0.4588], ["O", 0.0056, 0.1528, 0.8943], ["O", 0.364, 0.8019, 0.8222], ["O", 0.9092, 0.746, 0.7162], ["Sr", 0.5703, 0.5104, 0.7369], ["O", 0.9432, 0.4437, 0.8712], ["Si", 0.5312, 0.0852, 0.8068], ["O", 0.327, 0.9966, 0.9479], ["Si", 0.1588, 0.6279, 0.4921], ["O", 0.2432, 0.6095, 0.903], ["O", 0.6794, 0.5534, 0.9075], ["O", 0.5158, 0.4242, 0.4815], ["O", 0.709, 0.0016, 0.678], ["O", 0.5397, 0.5262, 0.6069], ["O", 0.2863, 0.2563, 0.5781], ["O", 0.92, 0.2312, 0.7596], ["Si", 0.3573, 0.8806, 0.9294], ["O", 0.2238, 0.6723, 0.7923], ["O", 0.2682, 0.6508, 0.9758], ["O", 0.2784, 0.7821, 0.5804], ["O", 0.6653, 0.0895, 0.8086], ["Sr", 0.9172, 0.2196, 0.5095], ["Si", 0.1529, 0.2637, 0.5667], ["O", 0.5729, 0.4209, 0.8588], ["Sr", 0.7232, 0.252, 0.9441], ["O", 0.9885, 0.8691, 0.6618], ["O", 0.193, 0.2404, 0.925], ["O", 0.2456, 0.8088, 0.9261], ["O", 0.0457, 0.1958, 0.8218], ["Si", 0.634, 0.4431, 0.5932], ["Si", 0.2531, 0.8008, 0.7962], ["O", 0.238, 0.0193, 0.5085], ["O", 0.0522, 0.6957, 0.509], ["O", 0.3366, 0.3456, 0.972], ["Si", 0.7211, 0.1686, 0.843], ["O", 0.2195, 0.7513, 0.685], ["O", 0.3565, 0.3002, 0.75], ["O", 0.6041, 0.0972, 0.4456], ["O", 0.0169, 0.5648, 0.5659], ["Si", 0.1433, 0.5106, 0.5647], ["Si", 0.2507, 0.241, 0.6242], ["O", 0.5675, 0.3813, 0.9301], ["O", 0.459, 0.8247, 0.9517], ["O", 0.1997, 0.5266, 0.6046], ["O", 0.8103, 0.8433, 0.4664], ["Si", 0.1933, 0.1337, 0.4969], ["O", 0.2659, 0.851, 0.7543], ["Sr", 0.8917, 0.4665, 0.6147], ["Si", 0.6265, 0.3909, 0.8182], ["Si", 0.69, 0.8011, 0.874], ["Sr", 0.6397, 0.7009, 0.5988], ["O", 0.3608, 0.9359, 0.6248], ["O", 0.5443, 0.1229, 0.5198], ["O", 0.3013, 0.325, 0.6526], ["O", 0.8372, 0.3935, 0.9821], ["O", 0.6263, 0.2007, 0.6711], ["O", 0.538, 0.1649, 0.9538], ["O", 0.7529, 0.8596, 0.5822], ["Si", 0.2794, 0.8429, 0.7086], ["O", 0.2491, 0.7153, 0.4792], ["O", 0.9502, 0.6512, 0.6478], ["O", 0.4783, 0.1388, 0.7678], ["Si", 0.4571, 0.864, 0.8462], ["O", 0.7402, 0.6178, 0.7305], ["Si", 0.639, 0.3424, 0.673], ["Sr", 0.4454, 0.2977, 0.5234], ["O", 0.9114, 0.5867, 0.8134], ["O", 0.2833, 0.1216, 0.6419], ["O", 0.1584, 0.8689, 0.8174], ["Si", 0.7008, 0.8671, 0.6816], ["Sr", 0.1402, 0.7096, 0.625], ["O", 0.9809, 0.8486, 0.5906], ["O", 0.4896, 0.8418, 0.5738], ["O", 0.1596, 0.4454, 0.954], ["O", 0.8931, 0.9241, 0.5305], ["Si", 0.0283, 0.8988, 0.8174], ["O", 0.0709, 0.6813, 0.9441], ["O", 0.7164, 0.3787, 0.7066], ["Si", 0.0733, 0.1826, 0.9335], ["Sr", 0.9703, 0.4871, 0.9338], ["O", 0.1375, 0.2798, 0.7633], ["Si", 0.8696, 0.8376, 0.5638], ["O", 0.9039, 0.045, 0.4725], ["Si", 0.0186, 0.2713, 0.7849], ["Si", 0.9874, 0.489, 0.8331], ["O", 0.1198, 0.2406, 0.6114], ["O", 0.4594, 0.5558, 0.9], ["O", 0.6615, 0.1613, 0.8827], ["O", 0.7729, 0.7137, 0.8541], ["O", 0.4902, 0.6318, 0.6928], ["O", 0.4788, 0.1841, 0.8319], ["Si", 0.4758, 0.7506, 0.6765], ["O", 0.5147, 0.3779, 0.6813], ["O", 0.7352, 0.9223, 0.8776], ["O", 0.1149, 0.1815, 0.5336], ["Si", 0.9143, 0.7575, 0.6705], ["O", 0.3267, 0.537, 0.8409], ["O", 0.013, 0.9915, 0.8515], ["O", 0.8943, 0.2482, 0.5848], ["Si", 0.722, 0.1195, 0.6569], ["O", 0.8761, 0.3547, 0.4596], ["O", 0.7144, 0.0105, 0.5048], ["O", 0.4113, 0.9085, 0.8867], ["O", 0.8432, 0.1775, 0.6598], ["O", 0.1192, 0.5438, 0.4604], ["Si", 0.4297, 0.2543, 0.7917], ["O", 0.4004, 0.8783, 0.4524], ["O", 0.5681, 0.7942, 0.8535], ["O", 0.6014, 0.3606, 0.5604], ["Si", 0.0123, 0.9371, 0.6231], ["Si", 0.245, 0.3577, 0.9384], ["O", 0.7137, 0.2903, 0.8243], ["O", 0.1433, 0.96, 0.6237], ["Si", 0.7117, 0.6473, 0.9386], ["Sr", 0.3844, 0.5088, 0.6453], ["O", 0.6825, 0.4838, 0.7943], ["O", 0.869, 0.7114, 0.5492], ["O", 0.9929, 0.271, 0.9522], ["Si", 0.2564, 0.9912, 0.6453], ["O", 0.7203, 0.8429, 0.726], ["Sr", 0.9039, 0.9593, 0.9167], ["O", 0.1139, 0.383, 0.5537], ["O", 0.8499, 0.1298, 0.8413], ["Si", 0.9542, 0.6282, 0.5293], ["Si", 0.2509, 0.3351, 0.7761], ["O", 0.3099, 0.4018, 0.9001], ["Sr", 0.7029, 0.4565, 0.505], ["O", 0.7675, 0.0604, 0.953]]}, "definitions": "The barrier for holes is the channel's valence edge less the insulator's, and that for electrons is the insulator's conduction edge less the channel's. By our own rule, the glass's valence edge passes over one filled level for every 20 anions, which in oxides usually puts it 0.2 to 0.7 eV under the highest, and with nitrogen can put it further. Its conduction edge passes over up to as many empty levels that are spread over fewer than ten atoms.", "run_times": ["r²SCAN and HSE06 on the channel's crystal in our DFT code (8 atoms): 52 s on 16 vCPUs (AMD EPYC).", "melt, quench and vibrations of the glass with PET-MAD, 6 runs (108 atoms): 1,005 to 2,732 s each on 4 vCPUs (AMD EPYC, Intel Xeon).", "r²SCAN relaxation of the glass in our DFT code, 6 runs (108 atoms): 101 to 425 s each on 16 vCPUs (AMD EPYC, Intel Xeon).", "levels of the glass in our DFT code, once with HSE06 and twice with dielectric-dependent PBE0, 6 runs (108 atoms): 180 to 678 s each on 16 vCPUs (AMD EPYC, Intel Xeon).", "melt and quench of the insulator on the channel with PET-MAD, 10 runs (262 atoms): 1,154 to 1,690 s each on 16 vCPUs (AMD EPYC).", "r²SCAN relaxation of the stack in our DFT code, 10 runs (262 atoms): 477 to 724 s each on 16 vCPUs (Intel Xeon)."]}